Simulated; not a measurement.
{"formula": "CuHgSeBr", "space_group": "Pmma", "property": "point defect", "of": {"defect": "F on Se's site"}, "method": {"name": "r²SCAN+rVV10 supercell at one k-point, searched from several starting structures in PBEsol, corrected for its size, and set against HSE06's band edges", "program": "VASP 6.6.1, with our DFT code for the band edges and the permittivity, and pydefect 0.10.1 for the correction"}, "notes": ["Charges from +1 to −3 were calculated, in a supercell of 48 atoms whose images lie 9.6 Å apart. There, at one mean-value k-point, away from Γ, VASP relaxed 20 defect structures with PBEsol, and then, with r²SCAN+rVV10, the best at each charge that the defect held. A relaxation stops, often at its first step in the second functional, once it is predicted to gain under 4 meV more in the first or 8 meV in the second, and that gain is counted. One that runs out of steps may have up to 50 meV left. The size correction (after Kumagai and Oba) uses a static permittivity of 9.1 to 13.5 by axis.", "The remaining notes are on the crystal's structure and ground state.", "r²SCAN binds monovalent Cu in halides too weakly against divalent Cu and the metal, by 0.3 to 0.5 eV for each Cu atom in our tests against measurement. So it makes the real CuCl, CuBr and CuI unstable, and halides with less Cu too stable.", "r²SCAN+rVV10 puts Cu's and Ag's filled d levels too high, so such a compound's gap is typically 0.6 to 1.1 eV too narrow, and can close."], "caution": "Some of these results are doubtful; see the notes after them.", "structure": {"cell": {"a": 9.883, "b": 4.264, "c": 9.631}, "sites": [["Cu", "4i", 0.1109, 0, 0.279], ["Hg", "2b", 0, 0.5, 0], ["Hg", "2f", 0.25, 0.5, 0.7152], ["Se", "4j", -0.004, 0.5, 0.7399], ["Br", "2e", 0.25, 0, 0.0486], ["Br", "2e", 0.25, 0, 0.4878]], "relaxed_in": "r²SCAN+rVV10", "starting_structure": "a measured one from the Crystallography Open Database"}, "values": {"host_band_gap_eV": 1.82, "stable_charges": [1, 0, -1], "transition_levels": [{"charges": "+1/0", "above_valence_band_eV": 0.29, "below_conduction_band_eV": 1.52}, {"charges": "0/-1", "above_valence_band_eV": 0.88, "below_conduction_band_eV": 0.94}], "formation_energy_with_fermi_level_at_valence_band_top_eV": {"+1": 0.87, "0": 1.16, "-1": 2.04, "-2": 4.12, "-3": 6.02}, "formation_energy_with_fermi_level_in_mid_gap_eV": 1.13, "growth_for_these_energies": {"chemical_potentials_from_elements_at_0_K_eV": {"F": -2.77, "Se": -0.41}, "in_equilibrium_with": ["the phases into which the crystal would decompose, in its place", "solid Cu₃Br₄ from OQMD", "solid HgBr from the Materials Project", "solid Cu₃Se₂ from the Materials Project", "solid Hg₃Se₂Br₂ from the Materials Project", "solid CuF₂ from the Materials Project"]}, "unpaired_electrons": {"+1": 0, "0": 1, "-1": 0}}, "ground_state": {"method": "r²SCAN+rVV10", "program": "our DFT code", "energy_above_hull_meV_per_atom": 23, "magnetic_order": "none"}, "notes_on_the_results": {"notes": ["Aligned by the mean electrostatic potential, HSE06's valence-band top lies 0.74 eV below r²SCAN+rVV10's, and its conduction-band bottom 0.21 eV above r²SCAN+rVV10's, whose gap is 0.87 eV with the supercell's settings. These values leave out spin–orbit coupling, which hardly changes the ground state's gap. Unless it is said below, a deep level stays put while those edges move, so its depth changes by that edge's shift.", "At a charge of +1, it has 2 Hg at 2.18 to 2.24 Å, where Se had 2 Cu at 2.39 Å and 2 Hg at 2.51 Å (of which 2 Cu are now 2.96 to 3.12 Å away), and lies 0.4 Å off the site. At a charge of 0, with one unpaired electron and 38% of the atoms' spin on two Cu, it has 2 Cu at 1.96 to 2.00 Å, where Se had 2 Cu at 2.39 Å and 2 Hg at 2.51 Å (of which 2 Hg are now 2.87 to 2.90 Å away), and lies 0.9 Å off the site, and one Cu atom has moved 0.7 Å towards the defect's site. At a charge of −1, it has 2 Cu at 2.02 Å and 1 Hg at 2.58 Å, where Se had 2 Cu at 2.39 Å and 2 Hg at 2.51 Å (of which 1 Hg is now 3.29 Å away), and lies 1.0 Å off the site.", "At a charge of −3 it or the atoms near it can rearrange, but the best such structure that was found misses being stable by 0.35 eV where it comes nearest: it has 2 Cu at 1.99 to 2.02 Å, where Se had 2 Cu at 2.39 Å and 2 Hg at 2.51 Å (of which 2 Hg are now 2.83 to 3.10 Å away), and lies 1.2 Å off the site, and one Hg atom has moved 1.3 Å off its site.", "By these energies the crystal can't form from Br₂ at 1000 K and 1 bar (−1.08 eV for Br), so, of the growths that its competing phases allow, the one that needs the least of that gas is taken, whether or not it is the best. These energies put the crystal 23 meV per atom above its competing phases of other formulas, which is within the functional's error, so it is taken as level with them, which narrows the chemical potentials' range or fixes them.", "The following capture's numbers are only for information, and aren't settled, since its level may in truth be shallow. At a charge of 0 the defect can capture an electron from the conduction-band bottom, which frees 0.94 eV. The atoms then move, by 14.0 amu^½ Å in mass-weighted distance, and give 0.28 eV to phonons, so the emission peaks at 0.66 eV. Of that relaxation, 0.12 eV is the correction for the cell's size, mostly for the ions' polarisation beyond it. The motion and its forces are only those within the cell. By the forces that set off that motion, the phonons' mean energy is 15 meV, and so the Huang–Rhys factor is 18. That makes the band 0.15 eV wide at half its height in the cold, and 0.29 eV at 300 K. The two states' parabolas cross 0.39 eV up, which is the classical barrier to capture without light. Any error in HSE06's gap passes into these energies.", "The level (+1/0) lies inside r²SCAN's own valence band, and would leave the gap if it moved with that edge to HSE06's. The depth of the level (0/−1) is nearly all the valence-band top's move to HSE06's and the size correction, so it may in truth be shallow. Only the nearest neighbours are listed, so longer bonds may be left out."], "on_the_method": {"known_error": "Twenty donors' levels were 0.15 eV from measured ones on average, but the seven deeper than 0.1 eV were 0.4 off and the worst 1.4; formation energies were 0.5 eV off for Schottky and Frenkel pairs, nearly all in halides, and a like calculation of neutral oxygen vacancies was 0.8 eV off."}}, "run_times": {"this_property": ["Our DFT code, r²SCAN single point, 2 runs (16 atoms): 16 s (24 k-points) and 31 s (108 k-points) on 4 vCPUs (AMD EPYC).", "Our DFT code, r²SCAN single point with band energies (16 atoms, 72 k-points, bands at 81 k-points): 34 s on 16 vCPUs (AMD EPYC).", "Our DFT code, r²SCAN single point with band energies (16 atoms, 72 k-points, bands at 4 k-points): 26 s on 4 vCPUs (AMD EPYC).", "Our DFT code, HSE06 single point with band energies (16 atoms, 63 k-points, bands at 2 k-points): 2.1 min on 32 vCPUs (AMD EPYC).", "Our DFT code, r²SCAN single point with band energies (16 atoms, 63 k-points, bands at 4 k-points): 15 s on 4 vCPUs (AMD EPYC).", "Our DFT code, r²SCAN DFPT Γ-point phonons, permittivity and Born charges with their ground state (16 atoms, 72 k-points, further k-points of its own for the field's response): 3.1 min on 16 vCPUs (AMD EPYC).", "pydefect, finite-size charge corrections, 23 runs: 2 to 3 s each on 4 vCPUs (AMD EPYC), summing to 60 s.", "Its runs, timed or not, include those on the perfect crystal, and any on an element, but not those behind its hull of competing phases."]}}